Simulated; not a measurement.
{"formula": "Ca2MgRuO6", "space_group": "P2_1/c", "property": "lattice thermal conductivity", "of": {"temperature_K": 300}, "method": {"name": "the phonons' Boltzmann equation with three-phonon, four-phonon and isotope scattering but none by electrons or spins, and wave-like tunnelling between branches, on forces from r²SCAN", "program": "The DFT code, phono3py 4.13 and FourPhonon 1.3, with our own scripts for the force constants", "known_error": "In our test on six metals, against the lattice's part in published calculations that have the electrons' scattering, three came within 15% and three were about 2 to 4 times too high, and four carbides and nitrides that we checked for their high values were 4 to 9 times too high."}, "notes": ["The crystal is taken as perfectly ordered, and any mixing of its elements on one kind of site, as in a solid solution, would usually lower the conductivity, and greatly if their masses differ widely.", "The conductivity is a mean over directions, for the perfect lattice as it is at 0 K, whether or not that survives to this temperature.", "The force constants were fitted to the forces in 70 randomly displaced supercells, without the long-range forces of Born charges, which need a gap.", "The forces are those of the ferromagnetic state that was calculated, at 0 K. Heat that the spins carry is left out, and so is their scattering of phonons. That scattering would lower the lattice's part, above all where the spins are disordered.", "In r²SCAN the crystal has no gap, or one of under 0.1 eV. Heat that electrons carry, which is most of a good metal's, is left out, and so is their scattering of phonons. In our test, InAs, InSb and black phosphorus, whose calculated gaps are under 0.1 eV, came within 13% of their measured conductivities. Cu, TiC and θ-TaN came within 15% of the lattice's part in published calculations that have that scattering, but W was 4 times as high. Al was about 2 to 3.5 times as high as published even without it. TiN, HfN, TaC and NbC, which were checked for their high values, were 4 to 9 times as high as published lattice parts.", "The strongest bonds set the cubic forces' share, which says little of a loosely held atom.", "The carriers' medians are weighted by the heat that each mode carries, and that of the free path needn't be the product of the other two. These medians follow whichever modes still carry the heat, so more scattering can raise them.", "Branches are counted from the lowest at each wavevector.", "The phonons' mesh has 315 wavevectors, and a listed mode's share of the heat is that of all its equivalent wavevectors together. The modes nearest Γ also stand for the longer waves that the mesh misses, so their shares, and those of the lowest frequencies, depend on the mesh.", "Tunnelling between branches is in the conductivity, and is left out of the shares of the heat and of the medians.", "An element's sites are numbered in the order in which the structure lists them.", "The heat capacity and the diffusivity too are the vibrations' alone.", "The supercells' electrons are smeared by 0.2 eV, which weakens any anomaly that comes from the Fermi surface.", "Wavevectors q are in the reciprocal axes of the conventional cell.", "The remaining notes are on the crystal's structure and ground state.", "Without a U, r²SCAN can turn an insulating oxide or halide with moments into a metal.", "r²SCAN can give a metal moments that are too large, or that the real one lacks, and can choose the wrong order."], "caution": "The crystal's structure or ground state is in some doubt; see the notes after the results.", "structure": {"cell": {"a": 5.368, "b": 5.527, "c": 9.341, "beta": 125.1}, "sites": [["Ca", "4e", 0.2609, 0.0545, 0.7483], ["Mg", "2a", 0, 0, 0], ["Ru", "2d", 0.5, 0, 0.5], ["O", "4e", 0.1716, 0.0244, 0.2586], ["O", "4e", 0.2563, 0.6962, 0.0446], ["O", "4e", 0.3559, 0.2148, 0.0472]], "relaxed_in": "r²SCAN", "starting_structure": "a calculated one from the Alexandria database"}, "values": {"conductivity_W_per_m_K": 5.2, "conductivity_by_axis_W_per_m_K": {"a": 5.0, "b": 4.9, "c": 5.8}, "isotopically_pure_conductivity_W_per_m_K": 5.3, "conductivity_in_100_nm_grains_W_per_m_K": 3.8, "conductivity_by_axis_within_one_100_nm_grain_W_per_m_K": {"a": 3.7, "b": 3.7, "c": 4.2}, "frequency_below_which_heat_is_carried_in_100_nm_grains_cm-1": {"50%": 91, "90%": 240}, "percent_of_heat_by_the_lowest_three_branches_in_100_nm_grains": 66, "lattice_thermal_diffusivity_mm2_per_s": 1.8, "isochoric_heat_capacity_MJ_per_m3_K": 2.86, "heat_carriers": {"median_free_path_nm": 29, "median_speed_km_per_s": 3.7, "median_lifetime_ps": 7.9, "percent_of_heat_capacity_that_carries_half_the_heat": 0.63}, "frequency_below_which_heat_is_carried_cm-1": {"50%": 84, "90%": 194}, "percent_of_heat_by_frequency_cm-1": {"0 to 50": 19, "50 to 100": 49, "100 to 150": 18, "150 to 200": 5, "200 to 250": 2, "250 to 300": 1, "300 to 350": 1, "over 350": 5}, "percent_of_heat_by_branch": {"1": 23, "2": 24, "3": 28, "4": 4, "5": 4, "6": 1, "7 to 60": 16}, "modes_that_carry_the_most_heat": [{"branch": 3, "at": "q = (1/9, 0, −2/9)", "equivalent_wavevectors": 2, "frequency_cm-1": 62, "speed_km_per_s": 7.2, "lifetime_ps": 18, "percent_of_heat": 3.8}, {"branch": 3, "at": "q = (1/9, 0, −1/45)", "equivalent_wavevectors": 2, "frequency_cm-1": 58, "speed_km_per_s": 7.1, "lifetime_ps": 18, "percent_of_heat": 3.7}, {"branch": 3, "at": "q = (0, 1/7, 1/5)", "equivalent_wavevectors": 4, "frequency_cm-1": 92, "speed_km_per_s": 6.9, "lifetime_ps": 9.2, "percent_of_heat": 3.3}, {"branch": 3, "at": "q = (1/9, 1/7, −2/9)", "equivalent_wavevectors": 4, "frequency_cm-1": 86, "speed_km_per_s": 6.5, "lifetime_ps": 9.4, "percent_of_heat": 3.0}, {"branch": 3, "at": "q = (0, 1/7, 0)", "equivalent_wavevectors": 2, "frequency_cm-1": 61, "speed_km_per_s": 6.7, "lifetime_ps": 13, "percent_of_heat": 2.9}, {"branch": 3, "at": "q = (1/9, 1/7, −1/45)", "equivalent_wavevectors": 4, "frequency_cm-1": 85, "speed_km_per_s": 6.7, "lifetime_ps": 8.0, "percent_of_heat": 2.7}, {"branch": 3, "at": "q = (0, 0, 1/5)", "equivalent_wavevectors": 2, "frequency_cm-1": 64, "speed_km_per_s": 7.0, "lifetime_ps": 12, "percent_of_heat": 2.4}, {"branch": 1, "at": "q = (1/9, 1/7, −2/9)", "equivalent_wavevectors": 4, "frequency_cm-1": 46, "speed_km_per_s": 3.7, "lifetime_ps": 18, "percent_of_heat": 1.9}], "heat_capacity_weighted_anharmonic_linewidth_percent_of_frequency": 2.0, "cubic_forces_at_classical_thermal_displacements_percent_of_harmonic": 16, "four_phonon_percent_of_heat_carrying_phonons_scattering": 7, "tunnelling_percent_of_conductivity": 9}, "ground_state": {"method": "r²SCAN", "program": "dft", "energy_above_hull_meV_per_atom": 0, "magnetic_order": "ferromagnetic"}, "notes_on_the_results": {"notes": ["The conductivity would be 8% higher without four-phonon scattering, and unchanged in the relaxation-time approximation.", "Our own correction for the longest sound waves, which phono3py's mesh samples poorly, gives 16% of the conductivity.", "The grains' walls are taken to scatter every phonon. The conductivity in grains includes 0.46 W/(m K) of tunnelling, which was calculated again with the walls' scattering added to the modes' widths. The values by axis within one grain include tunnelling.", "Tunnelling isn't calculated again for the mean values without four-phonon scattering and with one isotope of each element, but is held at 0.45 W/(m K).", "By the fitted force constants, the lowest optical mode at Γ is 109 cm⁻¹, with 41% of its kinetic energy on Ru, 30% on Ca and 26% on O (14% on O2); and the lowest mode of the waves that double the cell, at q = (0, 0, 1/2), is 82 cm⁻¹, moving the atoms mostly along a, with 36% of its kinetic energy on Ru, 30% on O (12% on O2 and 11% on O3) and 27% on Ca. A mode can be low because its atoms are heavy, so these shares needn't show which atom is held most loosely.", "A separate calculation of its harmonic spectrum, by frozen waves, found no imaginary mode at its own wavevectors.", "The remaining notes are on the crystal's structure and ground state.", "The ground state leaves out spin–orbit coupling, which is strong on Ru, and can change or remove the moments, and with them the order and any gap."]}, "run_times": {"this_property": ["Drawing of randomly displaced supercells: 2 s on 4 vCPUs (AMD EPYC).", "r²SCAN single point, 74 runs (spin-polarised): from 42 s (60 atoms, 30 k-points) to 3.9 min (100 atoms, 48 k-points) on 16 vCPUs, summing to 2.0 h.", "phono3py and FourPhonon, phonon Boltzmann transport with three-phonon scattering and randomly sampled four-phonon processes, after a fit of force constants to given forces (20 atoms, 315 three-phonon q-points): 7.6 min on 16 vCPUs (AMD EPYC).", "Together these used 35 vCPU-hours."]}}